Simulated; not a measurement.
{"formula": "Y2O3", "space_group": "Ia-3", "property": "sound speeds, the Debye temperature, and rough estimates of the thermal conductivity", "method": {"name": "Christoffel's equation for sound, starting from the crystal as relaxed in rev-vdW-DF2", "program": "VASP 6.6.1", "run_in": "rev-vdW-DF2", "by_quantity": ["Debye temperature, longitudinal speed of sound, transverse speed of sound: rev-vdW-DF2, from the elastic constants"], "in_general": "The elastic constants, from strained cells in the ground state's own method, give the speeds and the Debye temperature. Cahill's model gives the conductivity of a glass, and Slack's formula a rough one for the crystal, with no scattering calculated and the anharmonicity guessed from Poisson's ratio. In our test on 51 measured crystals, with r²SCAN's elastic constants, Slack's was typically off by a factor of 2.6, either way. The ground state's own program gives the stresses. Our own scripts fit the elastic constants to them, and apply the published formulas."}, "values": {"longitudinal_sound_speed_of_a_polycrystal_in_km/s": 6.77, "shear_sound_speed_of_a_polycrystal_in_km/s": 3.59, "Debye_mean_of_the_sound_speeds_in_km/s": 4.01, "highest_sound_speed_in_any_direction_in_km/s": 6.97, "lowest_sound_speed_in_any_direction_in_km/s": 3.23, "acoustic_impedance_of_a_polycrystal_in_MRayl": 34.0, "Debye_temperature_from_the_elastic_constants_in_K": 485, "least_lattice_thermal_conductivity_at_300_K_by_Cahill's_model_in_W/(m_K)": 1.07, "lattice_thermal_conductivity_at_300_K_by_Slack's_formula_in_W/(m_K)": 3.5}, "structure": {"cell": {"a": 10.61}, "sites": [["Y", "8a", 0, 0, 0], ["Y", "24d", 0.2829, 0, 0.25], ["O", "48e", 0.0981, 0.1409, 0.6299]], "relaxed_in": "rev-vdW-DF2", "starting_structure": "a measured one from the Crystallography Open Database"}, "notes_on_the_results": {"notes": ["Sound, from the elastic constants by VASP's rev-vdW-DF2: in a polycrystal 6.77 km/s lengthwise and 3.59 in shear, from a bulk modulus of 144 GPa, a shear modulus of 64.9 GPa and a density of 5.02 g/cm³. Its acoustic impedance is 34.0 MRayl.", "The three waves' speeds in km/s are 6.52, 3.86 and 3.86 along a. Over all directions they range from 3.23 to 6.97.", "Debye temperature: 485 K, from a mean speed of 4.01 km/s, which is over the single crystal's directions and weights the slowest waves most.", "Cahill's model gives 1.07 W/(m K) at 300 K for the conductivity that its lattice would have as a glass, which is roughly the least that it could have.", "Slack's formula gives 3.5 W/(m K) at 300 K, for 40 atoms in the primitive cell and a Grüneisen parameter of 1.80, which is only guessed from Poisson's ratio, 0.30. No scattering of phonons was calculated."]}, "run_times": {"this_calculation": ["The learned potential PET-OMat, finite-difference Hessian to precondition DFT's relaxation, 3 runs (40 atoms): 8 to 14 s each on 4 vCPUs (Intel Xeon), summing to 36 s.", "VASP, rev-vdW-DF2 relaxation in a fixed cell for the elastic constants, 3 runs (40 atoms, 32 k-points): from 3.8 min (1 step) to 95 min (10 steps) on 32 vCPUs, summing to 3.2 h.", "Together these used 103 vCPU-hours."]}}